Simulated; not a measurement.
{"formula": "Fe2InO4", "space_group": "P2/c", "property": "surface energy and band edges", "of": {"face": "(3 0 -1)", "termination": "O (out of InO2), with Fe at 0.62 Å, O (out of InO2) at 1.39 Å, Fe at 2.01 Å, O at 2.34 Å, InO (out of InO2) at 2.79 Å, O at 3.25 Å, Fe at 3.41 Å, O at 3.73 Å, InO (out of InO2) at 4.19 Å and O at 4.65 Å beneath it as cut"}, "method": {"name": "r²SCAN on a slab, with HSE06 for the band edges that are marked so", "program": "dft", "known_error": "Magnets with a gap are untested, and on ten faces of other crystals ionisation energies were on average 0.8 eV too low in r²SCAN and 0.4 eV off in HSE06, and up to 1.7 and 1.1 too low."}, "notes": ["The slab was started in the crystal's magnetic order, and no other was tried at the face.", "The band edges are the crystal's own, and leave out the face's states in the gap.", "The moments are sizes, for each element's outermost atoms, however deep those lie. Each is within a sphere whose radius is about 0.4 of its atom's shortest bond, so a change in that bond at the face changes the value by that alone.", "The cut isn't flat, but goes round some atoms.", "The cut breaks 20.3 Fe–O (1.96 to 2.19 Å) and 3.4 In–O (2.19 Å) bonds per nm², for the two new faces together.", "The slab's atoms weren't shaken in DFT, so any distortion that orders the orbitals at the face may have been missed. In our tests with a U on six faces whose ions have a choice of orbitals, shaking lowered two surface energies, by 12 and 23%.", "The slab is bare and stoichiometric. A learned potential (PET-OMat) chose its cut and starting positions, from which r²SCAN relaxed it, with its middle held. A reconstruction may have been missed.", "The remaining notes are on the crystal's structure and ground state.", "The crystal's structure is within 0.1 Å of space group C2/m.", "r²SCAN can choose the wrong magnetic order, or give one to a crystal that really has none.", "r²SCAN puts the magnetic metals Cr, Fe and Co too low in energy beside many of their compounds, so this crystal's energy above the hull may be too high."], "caution": "Some of these results are doubtful; see the notes after them.", "values": {"surface_energy_J_per_m2": null, "ionisation_energy_eV": 4.63, "electron_affinity_eV": 4.32, "ionisation_energy_hse06_eV": 4.65, "electron_affinity_hse06_eV": 3.59, "gap_at_face_eV": 0.17, "filled_surface_states_above_valence_top_eV": 0.15, "tensile_surface_stress_averaged_over_directions_N_per_m": 2.3, "outer_atoms_move_out_from_slab_middle_A": {"O": -0.17}, "moment_within_spheres_of_topmost_atoms_μB": {"Fe": 3.48}, "their_moment_within_spheres_in_the_crystal_μB": {"Fe": 3.51}}, "structure": {"cell": {"a": 8.701, "b": 3.394, "c": 5.735, "beta": 103.06}, "sites": [["Fe", "4g", 0.3596, 0.2457, 0.0477], ["In", "2e", 0, 0.2509, 0.25], ["O", "4g", 0.1241, 0.2489, 0.9586], ["O", "4g", 0.3829, 0.2572, 0.3955]], "relaxed_in": "r²SCAN", "starting_structure": "a calculated one from the Materials Project", "slab": {"atoms": 168, "thickness_A": 16.7, "surface_cell": {"a": 6.79, "b": 17.77, "gamma": 79.0}}}, "ground_state": {"method": "r²SCAN", "program": "dft", "energy_above_hull_meV_per_atom": 42, "magnetic_order": "antiferromagnetic"}, "notes_on_the_results": {"notes": ["Relaxed in a learned potential, the crystal would itself distort in this face's cell. That may have lowered the surface energy by up to 0.13 J/m², so it isn't given as a value. The slab's free planes may have distorted too, so its other values are less sure.", "HSE06 was run on a mesh that is coarse for a slab with no gap, so its band edges are less sure.", "HSE06 changes the step in potential across the face by 0.5 eV, far more than usual, so its band edges are less sure.", "The surface stress isn't converged with thickness: a thinner slab gives 3.4 N/m.", "In r²SCAN+U (U = 2.5 eV on Fe) the crystal is a metal. Here it's relaxed and cut without the U, which our slabs keep only for closed shells, or for magnets with a clear gap. The slab's d or f electrons may still have settled in other orbitals than the crystal's, which isn't checked directly.", "The remaining notes are on the crystal's structure and ground state.", "The crystal's relaxation began in space group R-3m with 7 atoms in the primitive cell, and didn't keep that symmetry.", "Without a U, the gap in r²SCAN of a compound with moments on an open d shell can be several times too narrow."]}, "run_times": {"this_property": ["The learned potential PET-OMat, first guess at the structure, which DFT may not use (28 atoms): 13 s on 4 vCPUs (AMD EPYC).", "The learned potential PET-OMat, screening and relaxations of candidate slabs, 6 runs: from 8 s (at most 96 atoms) to 4.0 min (at most 200 atoms, 9 faces) on 16 vCPUs, summing to 10 min.", "r²SCAN relaxation in a fixed cell, 7 runs (spin-polarised, cell with vacuum): from 3.7 min (84 atoms, 16 k-points, 7 steps) to 14 min (140 atoms, 18 k-points, 7 steps) on 16 vCPUs (AMD EPYC), summing to 46 min.", "r²SCAN relaxation in a fixed cell (168 atoms, 18 k-points, spin-polarised, cell with vacuum, 9 steps): 11 min on 32 vCPUs (AMD EPYC).", "r²SCAN single point, 11 runs (spin-polarised): from 22 s (28 atoms, 105 k-points) to 19 min (140 atoms, 40 k-points, cell with vacuum) on 16 vCPUs (AMD EPYC), summing to 55 min.", "r²SCAN single point (168 atoms, 32 k-points, spin-polarised, cell with vacuum): 14 min on 32 vCPUs (AMD EPYC).", "r²SCAN single point with band energies, 4 runs (spin-polarised): from 8 s (28 atoms, 30 k-points, bands at 1 k-point) to 20 min (140 atoms, 40 k-points, bands at 17 k-points, cell with vacuum) on 16 vCPUs (AMD EPYC), summing to 24 min.", "r²SCAN single point with band energies (168 atoms, 32 k-points, bands at 17 k-points, spin-polarised, cell with vacuum): 14 min on 32 vCPUs (AMD EPYC).", "HSE06 single point with band energies (28 atoms, 30 k-points, bands at 2 k-points, spin-polarised): 51 s on 16 vCPUs (AMD EPYC).", "HSE06 single point, 2 runs (6 k-points, spin-polarised, cell with vacuum): 9.2 min (84 atoms) and 38 min (112 atoms) on 32 vCPUs (AMD EPYC).", "HSE06 single point (56 atoms, 9 k-points, spin-polarised, cell with vacuum): 16 min on 16 vCPUs (AMD EPYC).", "Together these used 87 vCPU-hours.", "These runs were for 3 cuts of its faces together."]}}